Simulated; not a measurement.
{"formula": "LaYO3", "space_group": "P2_1/m", "property": "refractive index and optical absorption", "method": {"name": "r²SCAN by independent particles, moved to HSE06's gap, without excitons, local fields, phonons or spin–orbit coupling", "program": "dft", "known_error": "In our tests on 54 crystals with direct gaps over 1.2 eV, it missed the refractive index measured below the gap by 3% on average, while Abbe numbers were about a quarter too high, and absorption near the edge was often only half the measured."}, "notes": ["r²SCAN misplaces the f levels of La, so the transitions from or to them are unreliable.", "The remaining notes are on the crystal's structure and ground state.", "The gap in r²SCAN is typically 20 to 30% too narrow, by our tests."], "caution": "The crystal's structure or ground state is in some doubt; see the notes after the results.", "values": {"refractive_index_at_long_wavelengths": 1.85, "electronic_permittivity": 3.44, "refractive_index_at_589_nm": 1.89, "refractive_index_at_589_nm_by_polarisation": {"at 24° from a": 1.86, "at 35° from c": 1.89, "along b": 1.9}, "birefringence_at_long_wavelengths": 0.037, "birefringence_at_589_nm": 0.039, "abbe_number": 37, "onset_of_direct_absorption_at_1_per_μm_eV": 4.73, "onset_above_band_gap_eV": 0.52, "onset_of_direct_absorption_at_10_per_μm_eV": 6.04, "direct_absorption_at_589_nm_per_μm": 0, "efficiency_of_an_ideal_solar_cell_0.5_μm_thick_by_direct_absorption_percent": 0.0}, "structure": {"cell": {"a": 5.818, "b": 3.965, "c": 8.258, "beta": 100.87}, "sites": [["La", "2e", 0.2248, 0.25, 0.3928], ["Y", "2e", 0.3946, 0.25, 0.833], ["O", "2e", 0.0651, 0.25, 0.6587], ["O", "2e", 0.4341, 0.25, 0.1156], ["O", "2e", 0.5532, 0.25, 0.6183]], "relaxed_in": "r²SCAN", "starting_structure": "a calculated one from the Alexandria database"}, "ground_state": {"method": "r²SCAN", "program": "dft", "energy_above_hull_meV_per_atom": 97, "magnetic_order": "none"}, "notes_on_the_results": {"notes": ["Every transition is moved up by 0.97 eV, which makes the least direct gap 4.21 eV, as in HSE06. That is also its band gap.", "The transition across r²SCAN's least direct gap, at Γ, is weak: its Kane energy 2|p|²/m is 0.09 eV, as a mean over polarisations. The first transition at that point whose mean Kane energy is 1 eV or more lies 2.08 eV higher.", "Direct absorption that is under 1 per μm, but can still matter in a thick piece, begins at the least direct gap of 4.21 eV.", "Some polarisation reaches 1 per μm at 4.65 eV, and at 5.35 eV all of them do, a spread of 0.69 eV. The first polarisation lies at 20° from c and the last at 22° from a, 80° apart.", "Up to 11 eV, the mean ε₂, smoothed, has a peak of 5.7 at 10.1 eV.", "The onsets share the error of HSE06's gap. In our tests on crystals other than halides to which it gave 4 to 6 eV, HSE06 missed 14 measured band gaps by 0.4 eV on average, nearly always too narrow, and 28 edges of absorption by as much, either way.", "The remaining notes are on the crystal's structure and ground state.", "Another structure of this formula, one from the Materials Project in space group Pnma, lies 81 meV per atom below the crystal."]}, "run_times": {"this_property": ["HSE06 single point with band energies (10 atoms, 32 k-points, bands at 5 k-points): 12 s on 16 vCPUs (AMD EPYC).", "r²SCAN single point with independent-particle optics, 2 runs (10 atoms, 105 k-points): 14 s (1 k-point for the optics, 53 empty bands) and 2.2 min (72 empty bands) on 4 vCPUs (AMD EPYC).", "Together these used 13 vCPU-minutes."]}}